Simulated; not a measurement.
{"material": "amorphous Al₀.₆Ga₀.₄O₁.₅ on monolayer MoS₂", "family": "amorphous insulators on monolayer channels", "design": {"channel": "MoS2", "host": "Al", "guest": "Ga", "share": 0.4, "nitrogen": 0}, "what": "one periodic stack of amorphous Al₀.₆Ga₀.₄O₁.₅ and monolayer MoS₂, with two interfaces", "formula": "Al32Ga22Mo12H8O85S24", "method": "A stack is periodic, with one perfect trigonal prismatic sheet of 12 formula units between the two faces of a film of the insulator. The film was melted and quenched alone by the learned potential PET-MAD, with every mass set to 25 u, and four hydrogens on each face, which extra anions balance (two H₂O in an oxide). Restraints kept it within 21 Å, the anions apart, and each hydrogen on an anion near its face. That potential, with D3's dispersion, laid the sheet on the film and set the stack's height. Then r²SCAN+rVV10 relaxed its atoms for up to about eight steps at Γ, and r²SCAN at one other k-point lined up the sheet and the film's middle by the potentials at their atoms. The insulator's edges are medians over 6 cells of the glass alone, which PET-MAD quenched and r²SCAN relaxed. They are from PBE0 with 1/ε∞ of exact exchange, in one snapshot of PET-MAD's zero-point and 300 K vibrations. The sheet is cut from the 2H crystal, as r²SCAN+rVV10 relaxes that. Its edges are the free sheet's in HSE06, each moved as spin–orbit coupling moves r²SCAN's. The code is our DFT code, but for the crystal, the spin–orbit shifts and the glass's ε∞, which are VASP's.", "check_against_measurements": {"summary": "This method failed its check, against 20 barriers for holes by photoemission on MoS₂ and WS₂ of one or more layers. A change of insulator was 1.31 eV off (root mean square), where 0.5 was allowed and predicting no change gives 1.28. The values were 1.0 eV off, and the worst, one each of TiO₂ and ZnO, 2.5 eV. Three changes of channel on silica were 0.95 eV off, against 0.57. Six conduction edges by internal photoemission were from 0.4 eV too low to 1.4 eV too high. These figures are from before hydrogen was tethered to the anions in the melt. The channel's gap, which the barrier for electrons subtracts, is unchecked, as are the density, the permittivity and the bonds.", "properties": {}}, "caveats": ["The barriers rest on the dipoles of the film's faces, which the potential and the assumed amount of hydrogen set, and the standard errors leave that out. The potential feels no long-range field, and nothing keeps a film unpolarised. So a stack's barriers are for the film's middle, between faces whose own can differ by 2 eV. An insulator that is grown on a sheet may meet it quite differently, and its screening of the sheet's gap isn't included.", "A stack has a gap if r²SCAN gives it over 0.3 eV at its one k-point. The others are averaged in, and the mean is unsound if they are the majority.", "By our own rule, a cell is partly crystallised if its cations' strongest Bragg peak is over half a perfect crystal's. Glassy ones have 0.15 to 0.4 of it, and some lie between.", "The hybrid's gaps of these glasses can miss those of real films by about 2 eV either way. Silica's is 9.9 eV against a measured 8.9 (Afanas'ev and Stesmans, 2000).", "The quick quench leaves defects in some films, such as molecules of water, or silicon with under four anions."], "against_photoemission": "This very pair wasn't compared. In the check's Al₂O₃ on monolayer MoS₂, the insulator's conduction edge over the channel's valence edge is 0.31 eV above one group's measured value, and the barrier for holes is 0.61 eV below one group's measured value. In the check's Al₂O₃ on multilayer MoS₂, the barrier for holes is within 0.1 eV of the median of 2 series of measurements (whose values span 0.0 eV). In the check's Al₀.₇₁Hf₀.₂₉O₁.₆₅ on multilayer MoS₂, the barrier for holes is 0.25 eV below one group's measured value. This design may miss by another amount.", "this_stack": {"electron_barrier_ev": 1.387, "hole_barrier_ev": 2.61, "r2scan_gap_at_one_k_point_ev": 2.106}, "mean_of_all_stacks": {"electron_barrier_ev": 1.275, "hole_barrier_ev": 2.723, "percent_with_a_gap": 100.0}, "partly_crystallised": false, "strongest_bragg_peak_of_the_cations": 0.21, "closest_pair_across_without_hydrogen": {"atoms": "S–O", "angstrom": 2.95}, "hydrogens_on_no_anion": 0, "oxygens_with_two_or_more_hydrogens": 0, "quench_ps": 14.7, "structure_from_learned_potential": {"lattice_angstrom": [[11.0, 0.0, 0.0], [-5.5, 9.526, 0.0], [0.0, 0.0, 25.566]], "sites_fractional": [["Mo", 0.1425, 0.6653, 0.061], ["S", 0.8098, 0.3329, 0.9994], ["S", 0.8091, 0.3326, 0.1211], ["Mo", 0.3107, 0.9994, 0.061], ["S", 0.9767, 0.6651, 0.0], ["S", 0.9756, 0.6655, 0.1217], ["Mo", 0.1436, 0.1658, 0.061], ["S", 0.8107, 0.8314, 0.9992], ["S", 0.8083, 0.8311, 0.1207], ["Mo", 0.3092, 0.4977, 0.0606], ["S", 0.9779, 0.1657, 0.9996], ["S", 0.9745, 0.1641, 0.1209], ["Mo", 0.4771, 0.8323, 0.0602], ["S", 0.1425, 0.4994, 0.0003], ["S", 0.1415, 0.4976, 0.1211], ["Mo", 0.4769, 0.3322, 0.0606], ["S", 0.1445, 0.0006, 0.0007], ["S", 0.1434, 0.999, 0.1218], ["Mo", 0.6431, 0.6642, 0.0598], ["S", 0.3096, 0.3313, 0.0], ["S", 0.3104, 0.3325, 0.1218], ["Mo", 0.8095, 0.9983, 0.0597], ["S", 0.4758, 0.6646, 0.9994], ["S", 0.4772, 0.6651, 0.1205], ["Mo", 0.6436, 0.1662, 0.06], ["S", 0.3093, 0.8321, 1.0], ["S", 0.311, 0.8323, 0.1216], ["Mo", 0.8091, 0.4988, 0.0605], ["S", 0.4763, 0.1657, 0.9998], ["S", 0.4783, 0.1666, 0.1215], ["Mo", 0.9768, 0.8319, 0.0607], ["S", 0.6428, 0.4976, 0.9994], ["S", 0.6429, 0.4998, 0.1211], ["Mo", 0.9753, 0.3316, 0.0602], ["S", 0.6431, 0.9992, 0.999], ["S", 0.6441, 0.0005, 0.1203], ["Ga", 0.8018, 0.1269, 0.4654], ["O", 0.1662, 0.4611, 0.697], ["O", 0.466, 0.3674, 0.3166], ["O", 0.1843, 0.4833, 0.8872], ["O", 0.6101, 0.8628, 0.569], ["O", 0.4947, 0.9442, 0.3834], ["O", 0.7984, 0.9335, 0.2419], ["Al", 0.7472, 0.7796, 0.2866], ["O", 0.4801, 0.5954, 0.5906], ["O", 0.8107, 0.5282, 0.6986], ["Al", 0.0188, 0.8224, 0.5498], ["O", 0.0207, 0.2744, 0.621], ["Al", 0.6696, 0.2476, 0.2735], ["O", 0.1425, 0.277, 0.5265], ["Ga", 0.1952, 0.6717, 0.335], ["Ga", 0.5962, 0.0242, 0.5728], ["O", 0.8352, 0.2406, 0.7126], ["O", 0.5569, 0.2137, 0.4115], ["O", 0.0087, 0.6535, 0.3274], ["O", 0.7753, 0.1968, 0.2407], ["O", 0.6379, 0.4627, 0.3982], ["O", 0.5876, 0.9872, 0.6492], ["Al", 0.0367, 0.0789, 0.5246], ["O", 0.2285, 0.8648, 0.3206], ["Al", 0.0788, 0.6216, 0.7532], ["O", 0.3287, 0.5215, 0.4897], ["O", 0.8136, 0.9813, 0.4294], ["Ga", 0.5375, 0.794, 0.6381], ["O", 0.9872, 0.0288, 0.604], ["O", 0.6828, 0.8552, 0.336], ["O", 0.5522, 0.2166, 0.7003], ["Al", 0.5073, 0.796, 0.3597], ["O", 0.7345, 0.7314, 0.7718], ["O", 0.087, 0.6688, 0.6853], ["Al", 0.9212, 0.506, 0.4989], ["Al", 0.9062, 0.2422, 0.5693], ["O", 0.131, 0.6131, 0.4993], ["O", 0.0369, 0.4575, 0.7784], ["O", 0.4874, 0.6413, 0.392], ["O", 0.1672, 0.1294, 0.4595], ["Ga", 0.6334, 0.404, 0.6844], ["O", 0.501, 0.3748, 0.8295], ["O", 0.5712, 0.9997, 0.7628], ["O", 0.1361, 0.3846, 0.4246], ["O", 0.3437, 0.7546, 0.6265], ["O", 0.102, 0.8559, 0.8958], ["Al", 0.4328, 0.6804, 0.2492], ["O", 0.1521, 0.7891, 0.5892], ["Ga", 0.4888, 0.6908, 0.5301], ["O", 0.77, 0.631, 0.2934], ["Al", 0.2331, 0.8092, 0.6531], ["Al", 0.4259, 0.3908, 0.7734], ["Al", 0.7825, 0.836, 0.4699], ["O", 0.8809, 0.106, 0.525], ["O", 0.3056, 0.9382, 0.703], ["O", 0.569, 0.6384, 0.2594], ["Al", 0.876, 0.8735, 0.6372], ["O", 0.4744, 0.6902, 0.7053], ["Ga", 0.9311, 0.6703, 0.6593], ["Ga", 0.6402, 0.3029, 0.5643], ["Al", 0.2145, 0.0193, 0.4286], ["Ga", 0.2689, 0.7618, 0.4608], ["Al", 0.6012, 0.5882, 0.4233], ["Ga", 0.8746, 0.1231, 0.2639], ["O", 0.2683, 0.7037, 0.7619], ["O", 0.6794, 0.4024, 0.2454], ["O", 0.0548, 0.2665, 0.2389], ["Ga", 0.3219, 0.118, 0.5703], ["O", 0.838, 0.2552, 0.4142], ["Ga", 0.7422, 0.3652, 0.4008], ["Al", 0.626, 0.6773, 0.718], ["O", 0.5761, 0.39, 0.6147], ["O", 0.7797, 0.3561, 0.3287], ["O", 0.3112, 0.2119, 0.7515], ["Al", 0.1236, 0.8729, 0.83], ["Ga", 0.3895, 0.8953, 0.76], ["O", 0.6162, 0.6901, 0.4838], ["O", 0.9082, 0.5187, 0.4275], ["Ga", 0.8579, 0.5212, 0.2877], ["Al", 0.1102, 0.4481, 0.2531], ["O", 0.2727, 0.5491, 0.2274], ["Al", 0.316, 0.5197, 0.4184], ["O", 0.9284, 0.1442, 0.3355], ["O", 0.2802, 0.3487, 0.6314], ["O", 0.3255, 0.4775, 0.7833], ["O", 0.0532, 0.1632, 0.7043], ["O", 0.5114, 0.101, 0.284], ["Al", 0.2407, 0.6996, 0.5642], ["O", 0.3912, 0.3894, 0.4261], ["Al", 0.0037, 0.3008, 0.7314], ["O", 0.2699, 0.6681, 0.4021], ["Al", 0.0551, 0.8326, 0.3361], ["Ga", 0.6571, 0.11, 0.7054], ["O", 0.5379, 0.8486, 0.2209], ["Ga", 0.9247, 0.6924, 0.4332], ["O", 0.9764, 0.4941, 0.2361], ["Al", 0.508, 0.0492, 0.4393], ["O", 0.7871, 0.7313, 0.4167], ["O", 0.025, 0.7253, 0.7882], ["Ga", 0.1523, 0.4211, 0.8224], ["O", 0.9661, 0.845, 0.6915], ["O", 0.9572, 0.3717, 0.5199], ["Ga", 0.3598, 0.1268, 0.6972], ["Al", 0.4368, 0.4208, 0.5935], ["O", 0.9574, 0.6865, 0.5036], ["O", 0.2553, 0.1114, 0.6392], ["Al", 0.5932, 0.4888, 0.2767], ["O", 0.5388, 0.4844, 0.7195], ["Ga", 0.3976, 0.0194, 0.3362], ["O", 0.9205, 0.8939, 0.5117], ["O", 0.3185, 0.1144, 0.3738], ["O", 0.1042, 0.4652, 0.3225], ["O", 0.8912, 0.7406, 0.601], ["O", 0.6208, 0.0569, 0.4886], ["Ga", 0.9151, 0.8035, 0.7604], ["Al", 0.2846, 0.3058, 0.4837], ["Al", 0.3134, 0.5831, 0.7336], ["Al", 0.4625, 0.3078, 0.3803], ["O", 0.0747, 0.8553, 0.4058], ["O", 0.7059, 0.7904, 0.6628], ["O", 0.3912, 0.3005, 0.5384], ["Al", 0.1173, 0.1742, 0.6399], ["O", 0.3063, 0.9466, 0.8161], ["O", 0.4834, 0.1138, 0.5661], ["O", 0.0541, 0.2435, 0.7954], ["Ga", 0.1193, 0.1356, 0.7658], ["O", 0.7399, 0.2124, 0.5868], ["Ga", 0.0003, 0.3224, 0.3733], ["Al", 0.1783, 0.4316, 0.6305], ["O", 0.1566, 0.0025, 0.5409], ["O", 0.1886, 0.5241, 0.576], ["Al", 0.1432, 0.4422, 0.5099], ["O", 0.7389, 0.4194, 0.5138], ["O", 0.9348, 0.8938, 0.3238], ["O", 0.3808, 0.7265, 0.3091], ["O", 0.3836, 0.785, 0.5182], ["O", 0.3223, 0.9537, 0.4566], ["Al", 0.8522, 0.9713, 0.3628], ["O", 0.0509, 0.9659, 0.7974], ["H", 0.1269, 0.2477, 0.2271], ["H", 0.5189, 0.9221, 0.2311], ["H", 0.7014, 0.9097, 0.2277], ["H", 0.9143, 0.4381, 0.208], ["H", 0.0214, 0.8469, 0.9124], ["H", 0.5802, 0.4549, 0.8444], ["H", 0.2764, 0.5049, 0.8986], ["H", 0.3756, 0.0198, 0.838]]}, "structure_after_r2scan": {"lattice_angstrom": [[11.0, 0.0, 0.0], [-5.5, 9.526, 0.0], [0.0, 0.0, 25.566]], "sites_fractional": [["Mo", 0.0936, 0.6613, 0.06], ["S", 0.76, 0.3281, 0.9979], ["S", 0.7598, 0.3281, 0.1203], ["Mo", 0.2598, 0.994, 0.0599], ["S", 0.9273, 0.6615, 0.9988], ["S", 0.9257, 0.6611, 0.1207], ["Mo", 0.0927, 0.1609, 0.0596], ["S", 0.7605, 0.8277, 0.9976], ["S", 0.7579, 0.8265, 0.1197], ["Mo", 0.2596, 0.4939, 0.059], ["S", 0.9268, 0.1612, 0.998], ["S", 0.9243, 0.1593, 0.12], ["Mo", 0.4268, 0.8279, 0.0593], ["S", 0.0923, 0.495, 0.9987], ["S", 0.0932, 0.4928, 0.1201], ["Mo", 0.4262, 0.3272, 0.0593], ["S", 0.0937, 0.9953, 0.9989], ["S", 0.0927, 0.9945, 0.121], ["Mo", 0.5931, 0.6604, 0.0584], ["S", 0.2593, 0.327, 0.9982], ["S", 0.26, 0.328, 0.1205], ["Mo", 0.7591, 0.9939, 0.0587], ["S", 0.4258, 0.6608, 0.9976], ["S", 0.4274, 0.6605, 0.1193], ["Mo", 0.5932, 0.1616, 0.0589], ["S", 0.2599, 0.8275, 0.9988], ["S", 0.2611, 0.8276, 0.1212], ["Mo", 0.7596, 0.4943, 0.0592], ["S", 0.4251, 0.16, 0.9982], ["S", 0.4272, 0.1614, 0.1206], ["Mo", 0.9264, 0.8282, 0.0595], ["S", 0.5928, 0.493, 0.9978], ["S", 0.593, 0.4946, 0.1202], ["Mo", 0.9258, 0.3273, 0.0592], ["S", 0.5925, 0.9944, 0.9977], ["S", 0.5937, 0.996, 0.1196], ["Ga", 0.8159, 0.1245, 0.4639], ["O", 0.1825, 0.4636, 0.7], ["O", 0.4742, 0.3671, 0.3185], ["O", 0.2023, 0.4883, 0.89], ["O", 0.6269, 0.8689, 0.5718], ["O", 0.5017, 0.9377, 0.3846], ["O", 0.8041, 0.931, 0.2396], ["Al", 0.7525, 0.7783, 0.2848], ["O", 0.4935, 0.5944, 0.5893], ["O", 0.8265, 0.5329, 0.6979], ["Al", 0.03, 0.8233, 0.5487], ["O", 0.0352, 0.2778, 0.6219], ["Al", 0.6774, 0.2467, 0.2727], ["O", 0.1564, 0.2793, 0.5283], ["Ga", 0.1997, 0.6689, 0.3354], ["Ga", 0.6119, 0.0294, 0.5736], ["O", 0.8514, 0.2455, 0.7158], ["O", 0.5729, 0.212, 0.4127], ["O", 0.0108, 0.6533, 0.3312], ["O", 0.7801, 0.1966, 0.2373], ["O", 0.6571, 0.4621, 0.3963], ["O", 0.607, 0.997, 0.6511], ["Al", 0.052, 0.0813, 0.5234], ["O", 0.2356, 0.8624, 0.3203], ["Al", 0.0933, 0.6241, 0.7544], ["O", 0.329, 0.511, 0.4869], ["O", 0.829, 0.9803, 0.4274], ["Ga", 0.5546, 0.8058, 0.6414], ["O", 0.9994, 0.0311, 0.6046], ["O", 0.6912, 0.8541, 0.3349], ["O", 0.5676, 0.2208, 0.702], ["Al", 0.5171, 0.7927, 0.3589], ["O", 0.7492, 0.7365, 0.7716], ["O", 0.1034, 0.6725, 0.6865], ["Al", 0.9388, 0.5102, 0.4998], ["Al", 0.9209, 0.242, 0.5695], ["O", 0.1477, 0.6163, 0.5031], ["O", 0.054, 0.4619, 0.781], ["O", 0.4954, 0.6389, 0.3921], ["O", 0.1831, 0.1338, 0.4611], ["Ga", 0.6486, 0.4079, 0.6854], ["O", 0.5104, 0.368, 0.8302], ["O", 0.5851, 0.0031, 0.7644], ["O", 0.1581, 0.3674, 0.4106], ["O", 0.3641, 0.7684, 0.6271], ["O", 0.1147, 0.8507, 0.8963], ["Al", 0.4359, 0.6793, 0.2485], ["O", 0.1645, 0.7904, 0.5906], ["Ga", 0.5129, 0.7013, 0.5322], ["O", 0.7749, 0.6309, 0.2924], ["Al", 0.248, 0.815, 0.6544], ["Al", 0.4405, 0.3935, 0.7747], ["Al", 0.7965, 0.8333, 0.4676], ["O", 0.8962, 0.1088, 0.524], ["O", 0.3198, 0.9428, 0.7047], ["O", 0.5716, 0.6358, 0.259], ["Al", 0.8889, 0.875, 0.637], ["O", 0.4882, 0.6937, 0.7065], ["Ga", 0.9488, 0.6745, 0.6586], ["Ga", 0.655, 0.3062, 0.5653], ["Al", 0.2264, 0.0203, 0.4299], ["Ga", 0.2809, 0.7604, 0.4615], ["Al", 0.6058, 0.5776, 0.4235], ["Ga", 0.8798, 0.1224, 0.2594], ["O", 0.2831, 0.7083, 0.7636], ["O", 0.6825, 0.4002, 0.2464], ["O", 0.058, 0.271, 0.2345], ["Ga", 0.3347, 0.1194, 0.5704], ["O", 0.8558, 0.2551, 0.4133], ["Ga", 0.7583, 0.3627, 0.4002], ["Al", 0.6398, 0.6797, 0.7183], ["O", 0.5883, 0.3896, 0.6161], ["O", 0.7914, 0.3532, 0.3278], ["O", 0.326, 0.2158, 0.7518], ["Al", 0.1355, 0.8737, 0.8312], ["Ga", 0.4029, 0.9007, 0.762], ["O", 0.6277, 0.6918, 0.483], ["O", 0.9237, 0.5155, 0.4287], ["Ga", 0.8628, 0.522, 0.2893], ["Al", 0.1113, 0.4526, 0.249], ["O", 0.2751, 0.5546, 0.2247], ["Al", 0.3215, 0.5183, 0.416], ["O", 0.932, 0.1418, 0.3308], ["O", 0.2943, 0.3495, 0.6328], ["O", 0.3435, 0.4833, 0.7858], ["O", 0.0677, 0.1665, 0.7055], ["O", 0.5217, 0.0978, 0.2853], ["Al", 0.2588, 0.7063, 0.5659], ["O", 0.421, 0.3942, 0.4296], ["Al", 0.0202, 0.3045, 0.7344], ["O", 0.2689, 0.6601, 0.4031], ["Al", 0.064, 0.8348, 0.3361], ["Ga", 0.6731, 0.1162, 0.7081], ["O", 0.5434, 0.8473, 0.2204], ["Ga", 0.9368, 0.6882, 0.4303], ["O", 0.9789, 0.5024, 0.2351], ["Al", 0.5198, 0.0466, 0.4401], ["O", 0.7956, 0.7237, 0.4163], ["O", 0.0382, 0.7275, 0.7884], ["Ga", 0.1689, 0.4251, 0.8253], ["O", 0.9807, 0.8476, 0.6913], ["O", 0.9753, 0.377, 0.5223], ["Ga", 0.3751, 0.1313, 0.6977], ["Al", 0.45, 0.421, 0.5941], ["O", 0.9755, 0.6916, 0.5013], ["O", 0.2688, 0.1118, 0.6397], ["Al", 0.5973, 0.4873, 0.2769], ["O", 0.5532, 0.4873, 0.7206], ["Ga", 0.4059, 0.0153, 0.3368], ["O", 0.9326, 0.8958, 0.511], ["O", 0.3329, 0.1138, 0.3755], ["O", 0.1053, 0.4685, 0.3182], ["O", 0.904, 0.7425, 0.6006], ["O", 0.6356, 0.0558, 0.4886], ["Ga", 0.9296, 0.8066, 0.7603], ["Al", 0.2997, 0.3137, 0.4839], ["Al", 0.3292, 0.5877, 0.7364], ["Al", 0.4792, 0.3064, 0.3813], ["O", 0.0846, 0.86, 0.4057], ["O", 0.7193, 0.7929, 0.6632], ["O", 0.4041, 0.3015, 0.5393], ["Al", 0.1302, 0.1746, 0.6407], ["O", 0.3193, 0.9519, 0.8175], ["O", 0.4978, 0.1165, 0.5663], ["O", 0.074, 0.2486, 0.7971], ["Ga", 0.1344, 0.138, 0.7667], ["O", 0.7557, 0.2157, 0.5868], ["Ga", 0.0112, 0.3187, 0.3676], ["Al", 0.1929, 0.4324, 0.6339], ["O", 0.1689, 0.0026, 0.5416], ["O", 0.2092, 0.5323, 0.581], ["Al", 0.161, 0.448, 0.5177], ["O", 0.7584, 0.4282, 0.5172], ["O", 0.9437, 0.8941, 0.3221], ["O", 0.3866, 0.7228, 0.3097], ["O", 0.3997, 0.7834, 0.5182], ["O", 0.3334, 0.9519, 0.4578], ["Al", 0.862, 0.9725, 0.36], ["O", 0.0647, 0.9679, 0.798], ["H", 0.1347, 0.2569, 0.2245], ["H", 0.5272, 0.9232, 0.23], ["H", 0.707, 0.9065, 0.2254], ["H", 0.917, 0.4562, 0.2057], ["H", 0.0279, 0.7924, 0.9141], ["H", 0.5816, 0.4424, 0.8506], ["H", 0.2972, 0.5186, 0.9007], ["H", 0.3877, 0.025, 0.8397]]}, "definitions": "The barrier for holes is the channel's valence edge less the insulator's, and that for electrons is the insulator's conduction edge less the channel's. By our own rule, the glass's valence edge passes over one filled level for every 20 anions, which in oxides usually puts it 0.2 to 0.7 eV under the highest, and with nitrogen can put it further. Its conduction edge passes over up to as many empty levels that are spread over fewer than ten atoms.", "run_times": ["r²SCAN and HSE06 on the channel in our DFT code, 2 runs (3 to 12 atoms): 8 to 30 s each on 16 vCPUs (AMD EPYC, Intel Xeon).", "melt, quench and vibrations of the glass with PET-MAD, 6 runs (125 atoms): 2,132 to 4,314 s each on 4 vCPUs (AMD EPYC).", "r²SCAN relaxation of the glass in our DFT code, 6 runs (125 atoms): 94 to 353 s each on 16 vCPUs (AMD EPYC, Intel Xeon).", "levels of the glass in our DFT code, once with HSE06 and twice with dielectric-dependent PBE0, 6 runs (125 atoms): 272 to 484 s each on 16 vCPUs (AMD EPYC, Intel Xeon).", "melt and quench of the film with PET-MAD, 16 runs (147 atoms): 997 to 3,388 s each on 4 vCPUs (AMD EPYC, Intel Xeon).", "relaxation of the sheet on the film with PET-MAD and D3, 16 runs (183 atoms): 475 to 765 s each on 4 vCPUs (AMD EPYC).", "r²SCAN+rVV10 relaxation of the stack in our DFT code, 16 runs (183 atoms): 52 to 253 s each on 16 vCPUs (AMD EPYC, Intel Xeon)."]}